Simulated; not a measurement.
{"material": "amorphous Si₉₂Y₈ oxide", "family": "silicate glasses and oxynitrides", "design": {"base": "Si", "second": "Y", "second_percent": 8, "third": null, "third_percent": 0, "fourth": null, "fourth_percent": 0, "nitrogen": 0}, "nominal_atomic_percent": {"O": 66.22, "Si": 31.08, "Y": 2.7}, "method": "One cell of this glass, which learned potentials quenched from the melt and DFT then relaxed. One cell's values scatter about the glass's. Springs kept the hot anions from pairing. So fast a quench leaves more disorder than a real glass has, and the composition may really crystallise or unmix. VASP then calculated the cells in r²SCAN+rVV10 at one k-point, without spin. A cell counts as relaxed if no force is over 0.15 eV/Å. A learned potential proposes how the ions follow a strain or a field, and directions in which it slides are pinned. That can leave one cell's modulus a fifth too high. The moduli are Voigt's averages, an upper bound. Neighbours are counted within 1.32 times the cation's usual distance to its three nearest anions, and their means are over the cations. The mean bond length averages each kind of bond's median. The formation energy is from the elements' crystals and molecules, whose runs had their own cutoff and k-meshes, with no correction. The electrons' responses are plain r²SCAN's. The spectrum is of independent electrons on a finer mesh, with the empty bands raised by HSE06's shift. Tauc's line is fitted where α is 30,000 to 200,000 per cm, and no gap is given where it ends well below the cells' lowest transitions. The index is at 633 nm, from ε∞ in a finite field, with that spectrum's dispersion.", "check_against_measurements": {"summary": "Against measurements on dense films and bulk glasses of oxides and oxynitrides, this method's mean error, and its root-mean-square error in a change, were: density 1% low and 5% (45 cases); Young's modulus 18% low and 21% (29 cases); index 1% high and 3% (34 cases); dielectric constant κ 3% low and 37% (76 cases); Tauc gap 13% low and 23% (31 cases, and 1 with no value). Over amorphous materials of all sorts, they were 1% high and 2% for 50 bond lengths, and 1% high and 13% for 53 coordination numbers. No formation energy or thermal conductivity was compared.", "properties": {"density": {"bar": "met", "least_change_taken_as_resolved": "12%"}, "Young's modulus": {"bar": "missed, with an error in a change of 21% (23% among films), against a bar of 11% and 64% for predicting no change", "least_change_taken_as_resolved": "26%"}, "refractive index": {"bar": "missed, with an error in a change of 4.1% among films, against a bar of 3.5% and 19% for predicting no change", "least_change_taken_as_resolved": "7%"}, "dielectric constant κ": {"bar": "missed, with an error in a change of 37% (45% among films), against a bar of 15% and 90% for predicting no change", "least_change_taken_as_resolved": "57%"}, "Tauc gap": {"bar": "missed, with an error in a change of 23%, against a bar of 9% and 39% for predicting no change", "least_change_taken_as_resolved": "26%"}, "mean bond length": {"bar": "missed, with an error in a change of 2.7% among films, against a bar of 2% and 22% for predicting no change", "least_change_taken_as_resolved": "4%"}, "mean coordination number": {"bar": "missed, with an error in a change of 13% (15% among films), against a bar of 10% and 69% for predicting no change", "least_change_taken_as_resolved": "17%"}}}, "atoms_in_the_cell": {"O": 65, "Si": 31, "Y": 2}, "density_g_per_cm3": 2.408, "youngs_modulus_gpa": 69.105, "mean_coordination": 4.152, "mean_bond_length_angstrom": 1.687, "formation_energy_ev_per_atom": -3.006, "static_dielectric_constant": 4.112, "refractive_index": 1.494, "tauc_gap_ev": 7.156, "bulk_modulus_gpa": 42.159, "shear_modulus_gpa": 28.165, "electronic_dielectric_constant": 2.208, "hse06_gap_between_levels_at_gamma_ev": 6.073, "failures": [], "structure_from_the_learned_potential": {"cubic_cell_side_angstrom": 11.301, "positions_angstrom": {"O": [[0.701, 10.773, 1.777], [1.818, 3.095, 10.108], [1.319, 4.033, 6.412], [4.417, 2.372, 10.428], [7.236, 0.148, 2.347], [9.207, 5.539, 0.697], [1.118, 9.173, 7.605], [5.858, 9.644, 9.336], [7.905, 7.238, 10.5], [9.257, 3.227, 1.957], [1.772, 9.323, 3.846], [2.78, 6.827, 1.157], [8.183, 7.626, 1.826], [0.443, 6.725, 2.423], [5.439, 6.678, 1.311], [3.117, 5.495, 7.686], [2.457, 1.066, 0.336], [7.725, 11.098, 8.138], [1.071, 4.842, 0.645], [1.117, 9.949, 10.042], [3.242, 7.035, 4.281], [9.326, 2.045, 8.037], [4.0, 9.465, 5.116], [4.367, 0.363, 6.733], [11.169, 11.253, 4.383], [9.892, 7.917, 3.86], [3.572, 4.592, 5.263], [9.387, 9.968, 2.248], [2.276, 4.965, 2.954], [10.649, 2.996, 11.002], [9.568, 0.877, 1.003], [10.169, 11.249, 9.329], [2.801, 0.982, 8.91], [5.574, 4.071, 0.715], [10.016, 7.255, 8.962], [3.311, 9.111, 8.93], [7.464, 9.188, 3.789], [6.613, 3.661, 9.499], [0.056, 5.008, 9.543], [4.841, 5.062, 3.17], [0.424, 6.312, 7.339], [8.008, 5.688, 8.386], [3.573, 2.88, 7.241], [8.279, 10.282, 11.262], [9.612, 5.37, 3.324], [4.347, 4.933, 9.907], [7.655, 3.535, 6.918], [4.032, 8.71, 2.504], [8.511, 0.061, 4.656], [9.703, 2.136, 5.449], [4.975, 7.206, 8.902], [10.075, 4.366, 6.666], [7.852, 8.393, 8.109], [10.279, 7.957, 0.25], [6.059, 9.664, 6.718], [0.171, 5.932, 4.907], [5.623, 5.073, 7.555], [2.202, 0.645, 3.144], [1.794, 0.955, 6.555], [4.389, 8.547, 11.216], [10.048, 11.232, 6.785], [1.34, 7.32, 9.569], [5.868, 11.2, 4.6], [0.449, 2.103, 1.798], [7.26, 4.935, 2.403]], "Si": [[0.127, 6.484, 8.896], [2.897, 4.239, 6.665], [0.582, 4.001, 10.664], [5.774, 5.195, 1.873], [10.695, 6.512, 3.635], [3.477, 5.449, 3.927], [8.745, 8.628, 2.952], [4.655, 8.62, 9.634], [7.009, 4.452, 8.098], [0.144, 5.138, 6.305], [8.41, 7.14, 8.966], [9.196, 3.026, 6.732], [2.888, 1.892, 10.282], [1.553, 0.929, 1.66], [4.165, 7.682, 1.239], [6.894, 9.695, 8.101], [8.815, 4.776, 2.068], [10.277, 2.323, 1.122], [9.195, 0.427, 8.17], [1.1, 10.731, 3.451], [1.725, 8.812, 9.043], [3.272, 8.628, 3.949], [9.911, 0.527, 5.251], [5.026, 10.506, 5.809], [8.424, 11.016, 1.332], [4.486, 5.731, 8.508], [5.287, 3.744, 10.466], [7.229, 10.805, 3.858], [8.935, 7.144, 0.455], [3.159, 1.309, 7.262], [1.633, 5.852, 1.757]], "Y": [[10.584, 10.0, 11.228], [0.732, 11.159, 8.067]]}}, "structure_relaxed_by_dft": {"cubic_cell_side_angstrom": 11.292, "positions_angstrom": {"O": [[0.702, 10.754, 1.774], [1.823, 3.092, 10.096], [1.309, 4.031, 6.427], [4.418, 2.365, 10.422], [7.224, 0.145, 2.333], [9.2, 5.527, 0.694], [1.115, 9.146, 7.596], [5.86, 9.648, 9.334], [7.896, 7.231, 10.494], [9.26, 3.222, 1.963], [1.761, 9.307, 3.849], [2.786, 6.815, 1.155], [8.185, 7.612, 1.834], [0.449, 6.728, 2.416], [5.442, 6.676, 1.306], [3.111, 5.5, 7.684], [2.452, 1.059, 0.334], [7.719, 11.104, 8.13], [1.065, 4.836, 0.64], [1.126, 9.942, 10.029], [3.226, 7.018, 4.287], [9.343, 2.053, 8.029], [3.989, 9.45, 5.124], [4.356, 0.36, 6.729], [11.149, 11.24, 4.373], [9.896, 7.925, 3.861], [3.561, 4.576, 5.263], [9.374, 9.963, 2.238], [2.267, 4.947, 2.948], [10.639, 2.99, 10.983], [9.552, 0.875, 0.989], [10.167, 11.238, 9.325], [2.796, 0.971, 8.901], [5.577, 4.071, 0.716], [10.015, 7.259, 8.959], [3.316, 9.112, 8.915], [7.455, 9.185, 3.787], [6.611, 3.659, 9.491], [0.059, 5.002, 9.52], [4.829, 5.059, 3.164], [0.428, 6.324, 7.33], [8.005, 5.689, 8.374], [3.56, 2.878, 7.254], [8.272, 10.258, 11.234], [9.613, 5.377, 3.321], [4.341, 4.924, 9.899], [7.648, 3.526, 6.916], [4.03, 8.698, 2.515], [8.491, 0.073, 4.651], [9.703, 2.139, 5.446], [4.976, 7.205, 8.91], [10.06, 4.383, 6.651], [7.853, 8.397, 8.106], [10.28, 7.943, 0.254], [6.057, 9.658, 6.713], [0.189, 5.936, 4.901], [5.616, 5.074, 7.551], [2.199, 0.638, 3.149], [1.781, 0.955, 6.547], [4.379, 8.557, 11.212], [10.031, 11.219, 6.778], [1.353, 7.31, 9.571], [5.85, 11.192, 4.594], [0.444, 2.091, 1.793], [7.258, 4.933, 2.412]], "Si": [[0.135, 6.486, 8.888], [2.89, 4.237, 6.671], [0.583, 3.998, 10.645], [5.774, 5.193, 1.876], [10.698, 6.519, 3.635], [3.466, 5.433, 3.928], [8.74, 8.625, 2.955], [4.656, 8.626, 9.631], [7.006, 4.452, 8.09], [0.146, 5.147, 6.299], [8.407, 7.139, 8.959], [9.194, 3.035, 6.723], [2.889, 1.883, 10.27], [1.555, 0.922, 1.662], [4.167, 7.68, 1.24], [6.892, 9.698, 8.096], [8.812, 4.771, 2.073], [10.266, 2.316, 1.114], [9.191, 0.437, 8.17], [1.092, 10.715, 3.45], [1.735, 8.801, 9.036], [3.261, 8.611, 3.956], [9.896, 0.527, 5.244], [5.018, 10.495, 5.807], [8.408, 11.003, 1.311], [4.481, 5.735, 8.505], [5.286, 3.739, 10.461], [7.213, 10.803, 3.848], [8.93, 7.133, 0.456], [3.15, 1.307, 7.258], [1.633, 5.845, 1.752]], "Y": [[10.585, 9.984, 11.219], [0.727, 11.132, 8.045]]}}, "run_times": ["melt and quench on the learned potential PET-MAD-S 1.6 (with VASP's single points, to correct its pressure), 6 runs (98 to 101 atoms): 3,933 to 9,292 s each on 4 vCPUs (AMD EPYC, Intel Xeon).", "r²SCAN+rVV10 relaxation in VASP, 6 runs (98 to 101 atoms): 235 to 758 s each on 16 vCPUs (AMD EPYC, Intel Xeon).", "r²SCAN response to a field in VASP, 4 runs (98 to 101 atoms): 746 to 1,738 s each on 16 vCPUs (AMD EPYC, Intel Xeon).", "r²SCAN response to a field in VASP (again, by damped steps, as the Born charges had missed their sum rule), 3 runs (98 to 100 atoms): 1,736 to 2,509 s each on 16 vCPUs (AMD EPYC, Intel Xeon).", "r²SCAN+rVV10 force constants in VASP, 4 runs (98 to 101 atoms): 559 to 653 s each on 16 vCPUs (AMD EPYC, Intel Xeon).", "r²SCAN+rVV10 elastic constants in VASP, 6 runs (98 to 101 atoms): 814 to 1,884 s each on 16 vCPUs (AMD EPYC, Intel Xeon).", "HSE06 levels in VASP, 4 runs (98 to 101 atoms): 147 to 246 s each on 16 vCPUs (AMD EPYC).", "r²SCAN optical spectrum in VASP, 4 runs (98 to 101 atoms): 620 to 735 s each on 16 vCPUs (AMD EPYC)."]}